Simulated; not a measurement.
{"formula": "SrB6", "space_group": "Pm-3m", "property": "the band gap in the modified Becke–Johnson potential, a semilocal stand-in for a hybrid", "method": {"name": "the mBJ potential, starting from the crystal as relaxed in r²SCAN", "program": "VASP 6.6.1", "run_in": "mBJ", "in_general": "Tran and Blaha's potential (2009) is made for gaps. It is self-consistent on the ground state's structure and magnetic order, without spin–orbit coupling. In our tests against measured gaps, it erred by 0.2 eV without bias for 29 common s–p semiconductors, where r²SCAN was 0.55 too low. mBJ averaged 0.7 too low for wide-gap insulators, 0.4 for empty d shells and 1.3 for copper(I). Open d shells can be far off. VASP gives the potential and its levels, and our own scripts find the band edges.", "caveats": ["The authors of mBJ fitted its two parameters to the measured band gaps of 23 solids, and this crystal may have been among them."]}, "values": {"band_gap_in_mBJ_in_eV": 0.17, "excess_of_the_least_direct_gap_over_the_band_gap_in_mBJ_in_eV": 0}, "structure": {"cell": {"a": 4.189}, "sites": [["Sr", "1a", 0, 0, 0], ["B", "6f", 0.2035, 0.5, 0.5]], "relaxed_in": "r²SCAN", "starting_structure": "a measured one from the Crystallography Open Database"}, "notes_on_the_results": {"notes": ["Band gap in mBJ, by VASP, on the structure that r²SCAN gave: 0.17 eV, direct, at X.", "The potential's strength c, which follows from the cell's mean of |∇ρ|/ρ, is 1.17. Becke and Johnson's own potential has c = 1.", "Band gap in r²SCAN itself, by our DFT code in the ground state: none, or under 0.05 eV, as the valence and conduction bands touch or nearly do. Both edges are at X. The bands cross or nearly do, for instance at X."]}, "run_times": {"this_calculation": ["VASP, mBJ ground state and band-edge search (7 atoms, 256 k-points): 25 s on 16 vCPUs (AMD EPYC)."]}}